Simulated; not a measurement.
{"formula": "ZnGa2O4", "space_group": "Fd-3m", "property": "relaxed structure and ground state", "method": {"name": "optB86b-vdW", "program": "VASP 6.6.1", "in_general": "The crystal is relaxed with density functional theory in VASP, a plane-wave PAW code, using optB86b-vdW, a nonlocal van der Waals functional, with spin. DFT starts from a learned potential's guess (PET-MAD or PET-OMat) where that lies near the starting structure, and from the starting structure too where the guess goes far. A few collinear magnetic orders are tried wherever a moment survives, and the relaxation keeps the starting symmetry unless such an order lowers it. All this is at 0 K, for perfectly ordered crystals, without zero-point energy, spin–orbit coupling or a Hubbard U. VASP gives the energies, forces and stresses, and our own optimiser moves the atoms and the cell, with the stress corrected for the finite cutoff."}, "structure": {"origin_choice": 2, "cell": {"a": 8.395}, "sites": [["Zn", "8a", 0.125, 0.125, 0.125], ["Ga", "16d", 0.5, 0.5, 0.5], ["O", "32e", 0.2614, 0.2614, 0.2614]], "relaxed_in": "optB86b-vdW", "starting_structure": "a calculated one from the Materials Project", "before_relaxation": {"space_group": "Fd-3m", "origin_choice": 2, "cell": {"a": 8.342}, "sites": [["Zn", "8a", 0.125, 0.125, 0.125], ["Ga", "16d", 0.5, 0.5, 0.5], ["O", "32e", 0.2615, 0.2615, 0.2615]]}}, "values": {"volume_Å3_per_atom": 10.56, "density_g_per_cm3": 6.04, "formation_energy_eV_per_atom": -1.919, "band_gap_eV": 2.46, "least_direct_gap_eV": 2.65, "magnetic_order": "none"}, "notes_on_the_results": {"notes": ["Relaxed ZnGa₂O₄: space group Fd-3m, 14 atoms in the primitive cell, 10.56 Å³ per atom, 6.04 g/cm³", "Neighbours: Zn has 4 O at 1.98 Å [ZnO₄ tetrahedron]. Ga has 6 O at 2.01 Å [GaO₆ octahedron, angles 84 to 96°]. O has 1 Zn at 1.98 Å and 3 Ga at 2.01 Å. The shortest Ga–Ga distance is 2.97 Å, Zn–Ga 3.48 Å and Zn–Zn 3.64 Å.", "Formation energy: −1.919 eV per atom, from hcp Zn (space group P6_3/mmc), α-Ga (space group Cmce) and O₂ molecules.", "Magnetism: no moments survive from a start with parallel spins.", "Band gap (optB86b-vdW): 2.46 eV, indirect, from a point near k = (0.56, 0.56, 0) to Γ. The least direct gap is 2.65 eV, at Γ. Here k is in the reciprocal axes of the conventional cell."]}, "run_times": {"this_calculation": ["VASP, optB86b-vdW single point, 2 runs (14 atoms): 22 s (3×3×3 k-mesh, spin-polarised, light settings) and 32 s (5×5×5 k-mesh) on 16 vCPUs.", "The learned potential PET-OMat, finite-difference Hessian to precondition DFT's relaxation (14 atoms): 9 s on 4 vCPUs (AMD EPYC).", "VASP, optB86b-vdW relaxation (14 atoms, 3×3×3 k-mesh, 3 steps): 46 s on 16 vCPUs (AMD EPYC).", "VASP, optB86b-vdW single point with band energies (14 atoms, 4×4×4 k-mesh, bands at 42 k-points): 86 s on 16 vCPUs (AMD EPYC).", "Together these used 50 vCPU-minutes."]}}